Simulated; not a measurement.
{"formula": "Ba2Sr3As4", "space_group": "P2_1/c", "property": "point defect", "of": {"defect": "interstitial H"}, "method": {"name": "r²SCAN+rVV10 supercell at one k-point, searched from several starting structures in PBEsol, corrected for its size, and set against HSE06's band edges", "program": "VASP 6.6.1, with our DFT code for the band edges and the permittivity, and pydefect 0.10.1 for the correction", "known_error": "Hydrogen's levels were 0.07 eV from measured ones on average in eight semiconductors; formation energies were 0.5 eV off for Schottky and Frenkel pairs, nearly all in halides, and a like calculation of neutral oxygen vacancies was 0.8 eV off."}, "notes": ["Charges from +1 to −1 were calculated, in a supercell of 54 atoms whose images lie 11.8 Å apart. There, at one k-point, VASP relaxed 13 defect structures with PBEsol, and then, with r²SCAN+rVV10, the best at each charge that the defect held. A relaxation stops, often at its first step in the second functional, once it is predicted to gain under 4 meV more in the first or 8 meV in the second, and that gain is counted. One that runs out of steps may have up to 50 meV left. The size correction (after Kumagai and Oba) uses a static permittivity of 18 to 21 by axis.", "H₂ is taken as no richer than at 1000 K and 1 bar, and all else is at 0 K.", "Only a few of its possible places were calculated, so a lower one may have been missed. Only the nearest neighbours are listed, so longer bonds may be left out."], "caution": "Some of these results are doubtful; see the notes after them.", "values": {"host_band_gap_eV": 1.29, "stable_charges": [1, -1], "further_charges_may_be_stable": true, "transition_levels": [{"charges": "+1/-1", "above_valence_band_eV": 0.56, "below_conduction_band_eV": 0.73}], "formation_energy_with_fermi_level_at_valence_band_top_eV": {"+1": 0.26, "-1": 1.38}, "formation_energy_with_fermi_level_in_mid_gap_eV": 0.74, "growth_for_these_energies": {"favours_the_defect": "most", "chemical_potentials_from_elements_at_0_K_eV": {"H": -0.71}, "in_equilibrium_with": ["H₂ gas at 1000 K and 1 bar"]}}, "structure": {"cell": {"a": 8.911, "b": 8.352, "c": 8.284, "beta": 114.13}, "sites": [["Ba", "4e", 0.3058, 0.1785, 0.4529], ["Sr", "2a", 0, 0, 0], ["Sr", "4e", 0.2854, 0.6516, 0.288], ["As", "4e", 0.003, 0.1085, 0.6097], ["As", "4e", 0.3954, 0.5349, 0.6785]], "relaxed_in": "r²SCAN+rVV10", "starting_structure": "a guess, made by putting other elements into another crystal's structure, and relaxing or resizing it with learned potentials"}, "ground_state": {"method": "r²SCAN+rVV10", "program": "our DFT code", "energy_above_hull_meV_per_atom": 0, "magnetic_order": "none"}, "notes_on_the_results": {"notes": ["Aligned by the mean electrostatic potential, HSE06's valence-band top lies 0.22 eV below r²SCAN+rVV10's, and its conduction-band bottom 0.16 eV above r²SCAN+rVV10's, whose gap is 0.91 eV with the supercell's settings. Unless it is said below, a deep level stays put while those edges move, so its depth changes by that edge's shift.", "The level (+1/−1) is where those two charges cross, but the charge 0 may be stable between them, since its hole might trap itself in so polar a crystal, and no distortion that would trap it was calculated. The charge of +1 may not be stable at all, since the state at a charge of 0 may lie lower.", "At a charge of +1, it has 1 As at 1.57 Å. At a charge of −1, it has 1 As at 1.65 Å.", "These further numbers aren't settled. A state at a charge of 0 isn't counted, since a carrier might trap itself more deeply. If it is counted, then by r²SCAN+rVV10's own states, at +1, 0 and −1, the metastable (0/−1) lies 0.36 eV above the valence-band top.", "The remaining notes are on the crystal's structure and ground state.", "At its size, the gap in r²SCAN+rVV10 is typically 20 to 40% too narrow, by our tests, and can be under half the real one."]}, "run_times": {"this_property": ["Our DFT code, r²SCAN single point (18 atoms, 16 k-points): 13 s on 4 vCPUs (Intel Xeon).", "Our DFT code, r²SCAN single point (18 atoms, 72 k-points): 20 s on 16 vCPUs (Intel Xeon).", "Our DFT code, r²SCAN single point with band energies, 4 runs (18 atoms, 16 k-points): from 10 s (bands at 20 k-points) to 20 s (bands at 55 k-points) on 16 vCPUs (Intel Xeon), summing to 61 s.", "Our DFT code, r²SCAN single point with band energies, 3 runs (18 atoms): from 24 s (16 k-points, bands at 5 k-points) to 43 s (36 k-points, bands at 4 k-points) on 4 vCPUs (Intel Xeon), summing to 92 s.", "Our DFT code, HSE06 single point with band energies (18 atoms, 36 k-points, bands at 7 k-points): 10 min on 32 vCPUs (Intel Xeon).", "Our DFT code, r²SCAN DFPT Γ-point phonons, permittivity and Born charges with their ground state (18 atoms, 40 k-points, 192-point k-mesh for the field's response in a reduced basis): 27 min on 16 vCPUs (Intel Xeon).", "pydefect, finite-size charge corrections, 13 runs: 2 to 3 s each on 4 vCPUs (AMD EPYC), summing to 30 s.", "Its runs, timed or not, include those on the perfect crystal, and any on an element, but not those behind its hull of competing phases."]}}